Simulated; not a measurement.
{"kind": "a ferroelectric domain wall's energy and its barrier to moving", "material": "ZrO₂", "phase": "the polar orthorhombic phase (Pca2₁), with its long axis a, its polar and spacer layers of oxygen stacked along b, and its polar axis c. Its non-polar parent is taken as the cubic fluorite", "condition": "a bulk crystal strained across its polar axis, by −3% in both directions, with c relaxed, as in a film", "wall": "180° wall on (100), with the tetragonal pattern reversed and the polar layers in register", "domains": "B is A under the operation (a,b,−c) about a cation's site of the cubic fluorite. The tetragonal pattern is the oxygen columns' alternating shift along a.", "route": "As the wall moves, the threefold oxygens pass through the cations' plane, into the next tetrahedron along c.", "method": "Plane-wave PAW DFT at 0 K, with no applied field and no zero-point energy, in our DFT code, whose builds are named with the runs below. The main method is r²SCAN+rVV10, on whose forces the structures were relaxed. The periodic cell has 120 sites and two walls, and is 51 Å long. Its first two vectors are the single domain's, and its third was free, under that domain's own stress, so that the energies are enthalpies. The two domains were joined at a plane and relaxed, from 1 start. The learned potential PET-MAD then relaxed 15 shaken or shifted copies of one wall, and DFT tried 2 of the other forms that it found. The step is a climbing elastic band of 7 images, on which one wall moves by 2.56 Å to its next like place, everywhere at once. PET-MAD relaxed 4 starting paths, and DFT 1 of them, with steps that the potential proposed. For those starts and steps, a rough term for long-range electric fields was added to the potential. All that was done again in r²SCAN and PBEsol, each from its own relaxed crystal. The values in LDA and HSE06 are single points on the main method's structures, stretched to each one's own lattice, which tend to agree better than separate relaxations would. Our DFT code's energies are on a 4×4×1 k-mesh through Γ, where the relaxations had it shifted, at a cutoff of 540 eV (510 in HSE06). Its search for lower electronic states was on for each of those points, which were closed shells, without spin. A real wall moves far more easily, by small nuclei and with the help of heat.", "numerical_checks": "In a few early wurtzites and PbTiO₃, VASP's wall energies and barriers on the same structures lay within 3% of these. In 19 walls a search three times as wide changed no energy by over 0.1%, and lowered no barrier by over 3.4 mJ/m² (7%). In short cells of 17 wurtzites and PbTiO₃ the RPA's wall energies lay 3 to 14% over r²SCAN's, and its barriers within 9%. In AgI, CuI and CuBr its energies were 25 to 290% higher, and its barriers up to 41%. In nine fluorites its energies lay within 3%, but for the Pbca wall's, which were about 10 mJ/m² (35 to 71%) lower, and its barriers were up to 54% higher. In longer cells GaN's values moved by under 1%, and the energy and barrier of PbTiO₃'s 90° wall by 1.5 and 11%.", "series": ["The 180° wall on (100), with the tetragonal pattern reversed and the polar layers in register, moving so that the threefold oxygens pass through the cations' plane, into the next tetrahedron along c, in bulk ZrO₂ that is strained across its polar axis, changing the biaxial strain"], "lab_check": "No measured wall energy, barrier or binding energy was found for HfO₂ or ZrO₂, so these values are unchecked. Of the first twelve 180° walls calculated in Hf₀.₅Zr₀.₅O₂, the main method's lowest is the one that is locally Pbca, which is the one that has been imaged (PMC8814215). That is a weak test, since earlier calculations agree. A preprint's line scans find more La at two of HfO₂'s walls than in the domains (arXiv:2603.15041), and our mark, set beforehand, was that La paired with a vacancy binds by over 0.05 eV at more than half of the walls. It does so at four of the six that were calculated, one of them by only 0.07 eV, and the other two give no binding, since the vacancy hops. That too is weak, as it tests only a sign, and our rule for telling a hop was settled after those runs.", "wall_energy_mJ_per_m2": {"r²SCAN+rVV10": 86.6, "r²SCAN": 105.8, "PBEsol": 90.0, "LDA": 89.3, "HSE06": 128.3}, "energy_of_the_higher_form_that_the_plain_join_relaxed_to_mJ_per_m2": {"r²SCAN+rVV10": 133.9, "LDA": 150.3, "HSE06": 170.2}, "barrier_to_one_step_mJ_per_m2": {"r²SCAN+rVV10": 51.7, "r²SCAN": 44.7, "PBEsol": 53.7, "LDA": 68.0, "HSE06": 46.4}, "agreement": "The methods agree on the sign of the wall's energy, and span 33% of the largest value. The methods agree on the sign of the barrier, and span 34% of the largest value.", "frame": "The wall lies in the xy plane, with the domain A above it and B below, and a step moves it upwards, so that B grows. From the non-polar parent, A's cations are shifted against its anions towards +x, and B's towards −x, and at a 90° wall both towards +z as well. A row is a line of atoms along x.", "in_r²SCAN+rVV10": {"single_domain": {"lattice_Å": {"a": 5.113, "b": 4.909, "c": 5.19}, "tensile_stress_GPa": {"a": -15.9, "b": -14.5, "c": 0.0}, "change_of_polarisation_as_the_wall_passes_by_Berry_phases_µC_per_cm2": 126.8}, "expansion_across_the_wall_pm": -6, "offset_of_A's_cation_lattice_from_B's_along_x_and_y_pm": [-14, 0], "rows_across_the_wall": {"columns": "element, height above the wall (Å), shift along x (Å) from the middle of its four cations in the cubic parent", "rows": ["O -7.7 0.634", "O -7.7 -0.001", "O -5.1 0.642", "O -5.1 -0.004", "O -2.6 0.674", "O -2.6 -0.022", "O 0.0 1.297", "O 0.0 0.000", "O 2.6 -0.674", "O 2.6 0.022", "O 5.1 -0.642", "O 5.1 0.004", "O 7.7 -0.634", "O 7.7 0.001"]}, "bonds_and_charges": {"about": "An ion's neighbours are the counter-ions within 1.27 times the mean of its three shortest bonds.", "in_a_domain": {"Zr": {"ions_by_number_of_neighbours": {"7": 4}, "shortest_mean_longest_bond_Å": [2.007, 2.135, 2.209], "least_and_most_Bader_charge": [2.68, 2.68]}, "O": {"least_and_most_Bader_charge": [-1.35, -1.33]}}, "within_2.9_Å_of_the_wall": {"O": {"least_and_most_Bader_charge": [-1.35, -1.32]}, "Zr": {"ions_by_number_of_neighbours": {"7": 4}, "shortest_mean_longest_bond_Å": [1.996, 2.145, 2.342], "least_and_most_Bader_charge": [2.67, 2.68]}}, "the_same_at_the_top_of_the_step": {"Zr": {"ions_by_number_of_neighbours": {"7": 6}, "shortest_mean_longest_bond_Å": [1.983, 2.146, 2.58], "least_and_most_Bader_charge": [2.67, 2.68]}, "O": {"least_and_most_Bader_charge": [-1.35, -1.32]}}}, "step": {"wall's_area_in_the_cell_Å2": 25.5, "images'_energies_meV": [0, 32, 72, 82, 78, 79, 71, 31, 0], "share_of_the_step's_dipole_by_formal_charges": [0.0, 0.15, 0.29, 0.4, 0.51, 0.64, 0.72, 0.86, 1.0], "furthest_move": "O, by 0.78 Å", "order": "The cell's 2 moving rows go partly out of step.", "field_that_would_tilt_every_image_below_the_start_to_first_order_MV_per_cm": 4.9}}, "in_r²SCAN": {"lattice_Å": {"a": 5.127, "b": 4.92, "c": 5.202}, "tensile_stress_GPa": {"a": -15.4, "b": -14.4, "c": 0.0}, "change_of_polarisation_as_the_wall_passes_by_Berry_phases_µC_per_cm2": 128.5}, "in_PBEsol": {"lattice_Å": {"a": 5.099, "b": 4.899, "c": 5.18}, "tensile_stress_GPa": {"a": -15.4, "b": -14.0, "c": 0.0}, "change_of_polarisation_as_the_wall_passes_by_Berry_phases_µC_per_cm2": 127.7}, "band_edges": {"about": "On the k-mesh, with the potentials lined up in the middles of the domains.", "r²SCAN+rVV10": {"gap_of_a_single_domain_eV": 4.286, "gap_of_the_cell_with_walls_eV": 4.162, "shifts_of_its_valence_and_conduction_edges_eV": [0.06, -0.07]}, "HSE06": {"gap_of_a_single_domain_eV": 5.424, "gap_of_the_cell_with_walls_eV": 5.295, "shifts_of_its_valence_and_conduction_edges_eV": [0.06, -0.07]}}, "structure_in_r²SCAN+rVV10": {"about": "The atoms within 5.5 Å of the plane where the domains were joined, in Å.", "cell": [[5.19, 0.0, 0.0], [0.0, 4.909, 0.0], [-0.065, -0.076, 51.038]], "atoms": ["Zr 0.072 -0.109 -4.913", "Zr 2.662 2.547 -5.241", "O 1.356 3.436 -3.782", "O 3.957 3.469 -3.860", "O -0.505 0.783 -3.069", "O 2.020 0.808 -4.461", "Zr 0.117 2.553 -2.385", "Zr 2.672 -0.100 -2.691", "O 1.288 4.103 -1.269", "O 3.883 3.735 -1.269", "O 0.290 1.744 -0.509", "O 2.286 1.744 -2.029", "Zr -0.096 -0.100 0.153", "Zr 2.459 2.553 -0.154", "O 1.220 3.435 1.244", "O 3.810 3.469 1.322", "O 0.556 0.807 1.923", "O 3.081 0.783 0.530", "Zr -0.086 2.546 2.703", "Zr 2.504 -0.109 2.375", "O 1.219 3.903 3.775", "O 3.810 3.899 3.871", "O 0.576 1.611 4.458", "O 3.162 1.616 3.150", "Zr -0.079 -0.108 5.260", "Zr 2.513 2.545 4.927"]}, "run_times": ["r²SCAN+rVV10 relaxation of the unit cell in our DFT code, with starts or steps proposed by the learned potential PET-MAD, and its Berry phases, 2 runs (12 atoms): 42 to 91 s each on 8 vCPUs (AMD EPYC).", "r²SCAN+rVV10 relaxations and elastic bands of a clean wall in our DFT code, with starts or steps proposed by the learned potential PET-MAD and a rough term for long-range fields (120 atoms): 2,422 s on 16 vCPUs (AMD EPYC).", "r²SCAN+rVV10 single points in our DFT code, with a search for lower electronic states (120 atoms): 536 s on 16 vCPUs (AMD EPYC).", "LDA relaxation of the unit cell in our DFT code, with starts or steps proposed by the learned potential PET-MAD, and its Berry phases, 2 runs (12 atoms): 42 to 68 s each on 8 vCPUs (AMD EPYC).", "LDA single points in our DFT code, with a search for lower electronic states (120 atoms): 147 s on 16 vCPUs (AMD EPYC).", "HSE06 relaxation of the unit cell in our DFT code, with starts or steps proposed by the learned potential PET-MAD, 2 runs (12 atoms): 51 to 67 s each on 8 vCPUs (AMD EPYC, Intel Xeon).", "HSE06 single points in our DFT code, with a search for lower electronic states (120 atoms): 100 s on one H200.", "r²SCAN relaxation of the unit cell in our DFT code, with starts or steps proposed by the learned potential PET-MAD, and its Berry phases, 2 runs (12 atoms): 49 to 66 s each on 8 vCPUs (AMD EPYC).", "r²SCAN relaxations and elastic bands of a clean wall in our DFT code, with starts or steps proposed by the learned potential PET-MAD and a rough term for long-range fields (120 atoms): 2,112 s on 16 vCPUs (AMD EPYC).", "r²SCAN single points in our DFT code, with a search for lower electronic states (120 atoms): 636 s on 16 vCPUs (AMD EPYC).", "PBEsol relaxation of the unit cell in our DFT code, with starts or steps proposed by the learned potential PET-MAD, and its Berry phases, 2 runs (12 atoms): 51 to 95 s each on 8 vCPUs (AMD EPYC).", "PBEsol relaxations and elastic bands of a clean wall in our DFT code, with starts or steps proposed by the learned potential PET-MAD and a rough term for long-range fields (120 atoms): 1,175 s on 16 vCPUs (AMD EPYC).", "PBEsol single points in our DFT code, with a search for lower electronic states (120 atoms): 133 s on 16 vCPUs (AMD EPYC)."]}